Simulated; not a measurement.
{"formula": "AgVO3", "space_group": "Cm", "property": "dielectric response", "method": {"name": "r²SCAN perturbation theory, at 0 K", "program": "dft"}, "notes": ["The indices and the reflectance, at normal incidence, hold well below the gap and above the vibrations, and the polarisability is by Clausius and Mossotti's relation. A single permittivity is a mean over directions, and the single index and the reflectance follow from the mean electronic permittivity. The principal indices are listed lowest first, and the birefringence is their spread.", "Tensors have x along a and y in the plane of a and b, and a Born tensor is that of the atom at its site's listed position, with a row for each direction of the field. An element's sites are numbered in the structure's order.", "The listed frequencies are harmonic, at Γ and transverse, with each degenerate set given once. Stability away from Γ wasn't calculated.", "The static permittivity is for a cell that keeps its shape, so it leaves out any part from a piezoelectric strain.", "The remaining notes are on the crystal's structure and ground state.", "r²SCAN puts Cu's and Ag's filled d levels too high, so such a compound's gap is typically 0.8 to 1.5 eV too narrow, and can close."], "caution": "Some of these results are doubtful; see the notes after them.", "values": {"static_permittivity": 16.4, "electronic_permittivity": 6.15, "ionic_permittivity": 10.3, "refractive_index": 2.48, "principal_refractive_indices": [2.362, 2.526, 2.549], "birefringence": 0.187, "reflectance_below_the_gap": 0.181, "electronic_polarisability_Å3_per_formula_unit": 9.4, "static_permittivity_tensor": [[16.6, 0, 1.0], [0, 22.0, 0], [1.0, 0, 10.7]], "electronic_permittivity_tensor": [[6.05, 0, 0.4], [0, 6.5, 0], [0.4, 0, 5.91]], "born_charges_e": [{"site": "Ag1", "mean": 1.18, "tensor": [[1.05, 0, -0.09], [0, 1.26, 0], [0.16, 0, 1.23]]}, {"site": "Ag2", "mean": 1.2, "tensor": [[1.07, 0, -0.06], [0, 1.27, 0], [0.17, 0, 1.24]]}, {"site": "Ag3", "mean": 1.31, "tensor": [[1.56, 0, -0.11], [0, 1.08, 0], [-0.42, 0, 1.27]]}, {"site": "Ag4", "mean": 1.26, "tensor": [[1.34, 0, -0.17], [0, 1.19, 0], [-0.1, 0, 1.26]]}, {"site": "V1", "mean": 4.91, "tensor": [[4.95, 0, 1.52], [0, 5.72, 0], [0.74, 0, 4.05]]}, {"site": "V2", "mean": 5.32, "tensor": [[4.43, 0, -0.47], [0, 7.02, 0], [0.26, 0, 4.5]]}, {"site": "V3", "mean": 5.13, "tensor": [[4.22, 0, -0.47], [0, 7.03, 0], [0.15, 0, 4.16]]}, {"site": "V4", "mean": 5.04, "tensor": [[4.81, 0, 1.48], [0, 6.19, 0], [0.59, 0, 4.12]]}, {"site": "O1", "mean": -1.73, "tensor": [[-3.35, 0, 0.56], [0, -0.98, 0], [0.11, 0, -0.87]]}, {"site": "O2", "mean": -2.93, "tensor": [[-0.99, 0, -0.33], [0, -5.86, 0], [-0.38, 0, -1.93]]}, {"site": "O3", "mean": -1.98, "tensor": [[-2.43, 0, -1.87], [0, -0.86, 0], [-1.06, 0, -2.65]]}, {"site": "O4", "mean": -2.83, "tensor": [[-1.38, 0, 0.01], [0, -5.25, 0], [0.06, 0, -1.84]]}, {"site": "O5", "mean": -1.72, "tensor": [[-1.15, 0, 0.65], [0, -1.05, 0], [0.52, 0, -2.96]]}, {"site": "O6", "mean": -1.62, "tensor": [[-2.64, 0, 0.2], [0, -1.34, 0], [0.02, 0, -0.89]]}, {"site": "O7", "mean": -1.55, "tensor": [[-2.56, 0, 0.21], [0, -1.26, 0], [0, 0, -0.83]]}, {"site": "O8", "mean": -1.7, "tensor": [[-1.12, 0, 0.56], [0, -1.23, 0], [0.43, 0, -2.73]]}, {"site": "O9", "mean": -2.69, "tensor": [[-1.38, 0, -0.02], [0, -4.92, 0], [-0.01, 0, -1.77]]}, {"site": "O10", "mean": -1.96, "tensor": [[-2.24, 0, -1.72], [0, -1.19, 0], [-0.96, 0, -2.45]]}, {"site": "O11", "mean": -2.93, "tensor": [[-0.9, 0, -0.42], [0, -5.84, 0], [-0.41, 0, -2.05]]}, {"site": "O12", "mean": -1.71, "tensor": [[-3.27, 0, 0.54], [0, -0.99, 0], [0.13, 0, -0.86]]}], "infrared_active_frequencies_cm-1": [50, 54, 59, 65, 66, 69, 77, 79, 83, 88, 100, 107, 119, 134, 143, 162, 170, 170, 182, 185, 208, 215, 229, 240, 246, 252, 255, 264, 271, 292, 297, 299, 304, 317, 334, 351, 361, 392, 397, 414, 443, 463, 474, 485, 490, 506, 507, 675, 698, 732, 768, 807, 819, 843, 855, 894, 904], "permittivity_that_each_adds": [0.07, 1.46, 0.07, 0.02, 0.07, 0.01, 0.01, 0.0, 0.01, 0.1, 0.01, 0.01, 1.17, 0.02, 0.49, 0.02, 0.0, 0.03, 0.32, 0.0, 0.04, 0.02, 0.01, 0.01, 0.23, 0.04, 0.02, 0.06, 0.09, 0.12, 0.05, 0.61, 0.92, 0.49, 0.0, 0.0, 0.06, 0.06, 0.19, 0.05, 0.03, 0.22, 0.07, 0.0, 2.15, 0.06, 0.03, 0.0, 0.0, 0.0, 0.41, 0.24, 0.0, 0.04, 0.05, 0.01, 0.02], "other_optical_frequencies_cm-1": [], "highest_polar_longitudinal_frequency_cm-1": 919}, "measured": ["Measured: highest zone-centre phonon 947 cm⁻¹ (powder, 295 K, Raman spectroscopy)."], "structure": {"cell": {"a": 18.106, "b": 3.553, "c": 8.012, "beta": 104.64}, "sites": [["Ag", "2a", 0, 0, 0], ["Ag", "2a", 0.0988, 0, 0.7311], ["Ag", "2a", 0.2973, 0, 0.9079], ["Ag", "2a", 0.5508, 0, 0.3697], ["V", "2a", 0.2294, 0, 0.4303], ["V", "2a", 0.4205, 0, 0.6383], ["V", "2a", 0.6772, 0, 0.0944], ["V", "2a", 0.8719, 0, 0.3021], ["O", "2a", 0.1428, 0, 0.4645], ["O", "2a", 0.2005, 0, 0.1529], ["O", "2a", 0.2894, 0, 0.6247], ["O", "2a", 0.3601, 0, 0.3651], ["O", "2a", 0.4279, 0, 0.8517], ["O", "2a", 0.5129, 0, 0.6302], ["O", "2a", 0.5852, 0, 0.104], ["O", "2a", 0.6712, 0, 0.8814], ["O", "2a", 0.7389, 0, 0.3607], ["O", "2a", 0.8126, 0, 0.1024], ["O", "2a", 0.8989, 0, 0.575], ["O", "2a", 0.9587, 0, 0.27]], "relaxed_in": "r²SCAN", "starting_structure": "a calculated one from the Materials Project"}, "ground_state": {"method": "r²SCAN", "program": "dft", "energy_above_hull_meV_per_atom": 0, "magnetic_order": "none"}, "notes_on_the_results": {"notes": ["The k-mesh may be coarse for the vibrations. It wasn't refined further, since a small error in their forces would change the static permittivity by under 4%.", "Of the 10.3 that the ions add to the mean permittivity, 2.15 comes from the vibration at 490 cm⁻¹ (kinetic energy 89% O and 11% V), 1.46 from that at 54 cm⁻¹ (79% Ag and 12% O) and 1.17 from that at 119 cm⁻¹ (53% Ag, 30% O and 17% V). The polar vibrations' mean frequency, weighted by what each adds and taken over inverse squares, is 118 cm⁻¹.", "The lowest optical vibration's kinetic energy is 95% Ag, and the highest one's 80% O and 20% V."], "on_the_method": {"known_error": "In our tests against measurements, in r²SCAN, electronic permittivities over 5, in transition metals' compounds, were typically 16% too high (12 crystals), and static ones under 20 in those compounds were 13% off (10, mostly measured at room temperature)."}}, "run_times": {"this_property": ["r²SCAN DFPT Γ-point phonons, permittivity and Born charges with their ground state (20 atoms, 80 k-points, further k-points of its own for the field's response): 7 s on one H100 GPU."]}}